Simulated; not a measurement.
{"formula": "Rb2CoCl4", "space_group": "Pnma", "property": "magnetic ground state among collinear orders", "method": {"name": "r²SCAN+U+rVV10 (U = 2.3 eV on Co)", "program": "dft", "known_error": "On oxides and halides with a U in our tests, it told rightly whether a magnet has a net moment or is an antiferromagnet in 158 of 184, missed measured ordered moments by 0.3 μB on average, and gave an order to 10 of 11 that really have none. Its competing phases and elements may have used one too. Put on one zero, their energies agreed within 0.13 meV per atom in nine of ten, but about one magnetic run in fifty ended in another state."}, "notes": ["The moments are spins alone, and a site's is that within a sphere whose radius is about 0.4 of its atom's shortest bond.", "A label such as Cl1 counts that element's sites, in the structure's order.", "In our tests on five chlorides and bromides, the gap in r²SCAN with a U was up to 1.5 eV too narrow."], "caution": "Some of these results are doubtful; see the notes after them.", "structure": {"cell": {"a": 9.249, "b": 7.089, "c": 12.511}, "sites": [["Rb", "4c", 0.019, 0.25, 0.1742], ["Rb", "4c", 0.3724, 0.25, 0.9132], ["Co", "4c", 0.2747, 0.25, 0.5755], ["Cl", "4c", 0.1839, 0.25, 0.4068], ["Cl", "4c", 0.5186, 0.25, 0.5914], ["Cl", "8d", 0.1767, -0.0064, 0.6539]], "relaxed_in": "r²SCAN+U+rVV10 (U = 2.3 eV on Co)", "starting_structure": "a measured one from the Crystallography Open Database"}, "values": {"magnetic_order": "ferrimagnetic", "kind_of_order_is_decided_in_this_method": false, "net_moment_μB_per_formula_unit": 1.5, "magnetisation_T": 0.085, "site_moments_μB": {"Co": [2.56, -2.56], "Cl1": [0.05, -0.05], "Cl2": [0.04, -0.04], "Cl3": [0.05, -0.05]}, "list_of_orders": [{"order": "spins opposed in half of the Co–Co pairs at 5.79 Å, none at 6.36 Å and all at 7.09 Å", "energy_meV_per_magnetic_atom": -1.0}, {"order": "spins opposed in half of the Co–Co pairs at 5.79 Å, half at 6.36 Å and all at 7.09 Å", "energy_meV_per_magnetic_atom": -1.0}, {"order": "spins opposed in half of the Co–Co pairs at 5.79 Å, all at 6.36 Å and all at 7.09 Å", "energy_meV_per_magnetic_atom": -1.0}, {"order": "spins opposed in all of the Co–Co pairs at 5.79 Å, none at 6.36 Å and none at 7.09 Å", "energy_meV_per_magnetic_atom": -0.6}, {"order": "the ground state's order (spins opposed in half of the Co–Co pairs at 5.79 Å, half at 6.36 Å and none at 7.09 Å)", "energy_meV_per_magnetic_atom": -0.3}, {"order": "parallel spins", "energy_meV_per_magnetic_atom": 0}]}, "ground_state": {"method": "r²SCAN+U+rVV10", "program": "dft", "energy_above_hull_meV_per_atom": 1}, "notes_on_the_results": {"notes": ["By their coarse meshes of k-points, the list's energies can be several meV off.", "An atom of Co has a shortest bond of 2.26 Å, against 2.08 in the starting structure.", "The magnetic order is undecided, since the lowest states are too close to rank with confidence. One of them has opposed spins and no net moment, and the values are for another. Spins are opposed in half of the Co–Co pairs at 5.79 Å and in half at 6.36 Å.", "No state is clearly lower than this one, of those found from 11 collinear starts. The list's distances and energies, per Co, are from rougher runs with fewer k-points, on the structure relaxed from parallel spins. With the full k-points, and relaxed only where that promised a gain, this state lies 0.3 meV per Co below parallel spins. Relaxing this order promised next to no gain, so its structure is the one to which the parallel start relaxed. The gap depends on the order: in r²SCAN+U+rVV10 and on the same k-points, another state, with opposed spins and no net moment, has a gap that is 0.07 eV wider. In the rougher runs, an opposed order at −1.0 meV per Co has a gap in r²SCAN+U+rVV10 that is 0.14 eV wider than parallel spins'. The list leaves out further states, from −0.4 up.", "The electrons with a U may settle in several states, and this is the lowest that a search found in this cell."]}}